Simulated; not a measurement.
{"formula": "Sc2CoNiAl", "space_group": "Imm2", "property": "optical response and colour of a metal", "method": {"name": "r²SCAN", "program": "dft", "known_error": "In our tests on 21 metals, its reflectance near 633 nm missed the measured one by 4 percentage points in the median, but by 19 to 28 in copper, TiN and AuAl₂, and in an earlier test by 38 in VN."}, "notes": ["The spectrum is that of independent particles, without local fields or spin–orbit coupling. The free electrons' damping isn't calculated, but taken as 0.1 eV. The transitions between bands are smeared by 0.1 eV, and their lifetimes, which would smooth peaks and dips, are left out.", "A reflectance is a flat surface's at normal incidence, and the colour is that of its mirror reflection in daylight. They and ε are means over polarisations. The film is free-standing and has that mean ε, and the sunlight is AM1.5G. The sphere is far smaller than the wavelength, and a value for a range is a mean over photon energy.", "The lowest plasmon is taken as the first energy at which ε₁ rises through zero with an ε₂ under 2, or under 5 if that zero is sharp. The strongest peak of energy loss can lie far higher. Over 8 eV ε₁ often grazes zero, so the plasmon can be many eV wide, and another zero could have counted. Its energy hasn't been tested against measurement.", "The remaining notes are on the crystal's structure and ground state.", "r²SCAN puts the magnetic metals Cr, Fe and Co too low in energy beside many of their compounds, so one that has been made can seem unstable, most of all where that element is among its competing phases."], "structure": {"cell": {"a": 4.01, "b": 7.58, "c": 5.202}, "sites": [["Sc", "4d", 0, 0.2966, 0], ["Co", "2a", 0, 0, 0.2767], ["Ni", "2a", 0, 0, 0.7339], ["Al", "2b", 0, 0.5, 0.5076]], "relaxed_in": "r²SCAN", "starting_structure": "a calculated one from the Open Quantum Materials Database"}, "values": {"unscreened_plasma_energy_of_free_electrons_eV": 4.25, "least_unscreened_plasma_energy_over_polarisations_eV": 2.71, "polarisation_of_plasmon_and_onset": "along a", "lowest_plasmon_eV": 14.4, "interband_onset_eV": null, "reflectance_percent": {"450 nm": 51, "550 nm": 57, "633 nm": 55, "650 nm": 55}, "permittivity_at_633_nm": {"ε1": 0.4, "ε2": 23}, "interband_ε2": {"0.5 eV": 48, "0.75 eV": 32, "1 eV": 23, "1.25 eV": 21, "1.5 eV": 24, "2 eV": 22, "3 eV": 15, "5 eV": 6.8}, "colour_CIELAB": {"L*": 80, "a*": -2, "b*": 4, "C*": 5}, "sunlight_absorbed_by_an_opaque_piece_percent": 41, "daylight_through_a_10_nm_film_percent": 22, "width_of_hyperbolic_range_eV": 0.0, "absorption_of_a_small_sphere_in_water_um2_per_um3": {"400 to 700 nm": 15, "700 to 1350 nm": 5.4}, "mean_interband_ε2_from_800_to_2500_nm": 28}, "ground_state": {"method": "r²SCAN", "program": "dft", "energy_above_hull_meV_per_atom": 32, "magnetic_order": "none"}, "notes_on_the_results": {"notes": ["The free electrons' plasma energy is 4.25 eV (5.8 along a, 3.7 along b and 2.7 along c). The plasmon is given for light polarised along a, where the crystal conducts best. With the transitions between bands, the lowest plasmon lies at 14.40 eV, where that polarisation's ε₁ rises through zero and ε₂, with the free electrons' part, is 0.71.", "For light polarised along a, the ε₂ of the transitions between bands is already over 1 at 0.3 eV, the lowest energy that is looked at, so no onset is given. A clear window, in which it stays under 1 just above the plasmon, is looked for only where the plasmon lies under 5 eV.", "At 633 nm, by axis, ε is −1.9 + 15i along a, 4.4 + 23i along b and −1.3 + 30i along c. Depending on the polarisation, it reflects 52% along a, 53% along b and 61% along c, a contrast of 9 points.", "The absorption of a small sphere of it in water has no strong, clear peak between 0.5 and 5 eV, but rises to 74 μm² per μm³ by 5 eV. The sphere's plasmon needs ε₁ near −3.5 and a small ε₂.", "From 0.45 eV to 2.09 eV, ε₁ is negative for one polarisation and positive for another, and that is the widest of several such stretches. But to count as hyperbolic it has to be larger in size than ε₂ in both, and no such range is 0.05 eV wide. Within that stretch it comes nearest at 1.00 eV, where ε is −24 + 21i along a, −10 + 28i along b and 19 + 25i along c."]}, "run_times": {"this_property": ["r²SCAN single point with independent-particle optics (5 atoms, 756 k-points, 378-point k-mesh for the optics, 76 bands, k·p interpolation between the k-points): 48 s on 4 vCPUs (AMD EPYC)."]}}